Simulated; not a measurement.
{"formula": "Cu2ZnSI2", "space_group": "Cmc2_1", "property": "orbital make-up of the electronic states", "method": {"name": "r²SCAN+rVV10, with Löwdin's projections of the states", "program": "our DFT code", "known_error": "In our tests on 61 crystals, our DFT code and VASP agreed within 0.05 eV on a centre and 1 point on a share nine times in ten, but another choice of orbitals often changes a share by 10 to 60% of itself, and typically moves a centre by 0.1 eV, or by 0.3 for an early metal's d and 0.7 for a metal's p."}, "notes": ["Our DFT code projects the states on free atoms' orbitals, made orthogonal by Löwdin's method, and our own script averages over energy, so counts and shares are approximate.", "A shell's centre is the mean energy of the middle 80% of its filled states, over all its element's atoms, and its marks are the means around their 10% and 90% points. Its count includes its share of the bonds, so a formally empty shell has one too.", "In our tests against measurement (in arXiv:1505.05245 and arXiv:2007.11150), r²SCAN put the d states of Zn and Cd 1.6 to 3.2 eV too high.", "Energies are from the valence-band top, and states are counted down to −12 eV, or −17 for Zn 3d, S 3p and I 5p. A shell may have gaps between its marks, so its centre is a mean and needn't be a level. Weight in a distant band can pull a mark far out, and the centre too.", "The shares of the highest filled and the lowest empty state are means over any states that are degenerate with them. Those within 0.3 eV can differ, since a flatter band nearby can outweigh that state.", "These states are calculated without spin–orbit coupling, which would split I 5p.", "The remaining notes are on the crystal's structure and ground state.", "r²SCAN binds monovalent Cu in halides too weakly against divalent Cu and the metal, by 0.3 to 0.5 eV for each Cu atom in our tests against measurement. So it makes the real CuCl, CuBr and CuI unstable, and halides with less Cu too stable.", "r²SCAN+rVV10 puts Cu's and Ag's filled d levels too high, so such a compound's gap is typically 1 to 2 eV too narrow, and can close."], "caution": "Some of these results are doubtful; see the notes after them.", "structure": {"cell": {"a": 12.339, "b": 7.04, "c": 6.68}, "sites": [["Cu", "8b", 0.1457, 0.1891, 0], ["Zn", "4a", 0, 0.3806, 0.4517], ["S", "4a", 0, 0.3373, 0.1144], ["I", "8b", 0.1648, 0.1699, 0.6103]], "relaxed_in": "r²SCAN+rVV10", "starting_structure": "a calculated one, made by putting other elements into a structure from the Materials Project or the Crystallography Open Database and relaxing it with the learned potential PET-OMat"}, "values": {"filled_shells": {"Cu 3d": {"electrons_per_atom": 9.8, "centre_eV": -1.71, "lower_mark_eV": -3.5, "upper_mark_eV": -0.8}, "Zn 3d": {"electrons_per_atom": 10.0, "centre_eV": -7.49, "lower_mark_eV": -7.8, "upper_mark_eV": -6.9}, "S 3p": {"electrons_per_atom": 5.1, "centre_eV": -4.02, "lower_mark_eV": -6.5, "upper_mark_eV": -1.0}, "I 5p": {"electrons_per_atom": 5.5, "centre_eV": -3.9, "lower_mark_eV": -5.7, "upper_mark_eV": -1.0}}, "shares_within_0.3_eV_of_the_valence_band_top_percent": {"Cu 3d": 52, "I 5p": 28, "S 3p": 17, "Zn 3d": 1, "the rest": 2}, "shares_within_0.3_eV_of_the_conduction_band_bottom_percent": {"I 5p": 5, "S 3p": 3, "Cu 3d": 2, "the rest": 90}, "shares_of_the_highest_filled_state_percent": {"Cu 3d": 50, "I 5p": 30, "S 3p": 18, "Zn 3d": 1, "the rest": 1}, "shares_of_the_lowest_empty_state_percent": {"I 5p": 1, "S 3p": 1, "Cu 3d": 1, "the rest": 97}}, "ground_state": {"method": "r²SCAN+rVV10", "program": "our DFT code", "energy_above_hull_meV_per_atom": 45, "magnetic_order": "none"}, "notes_on_the_results": {"notes": ["The rest of the states lies in shells that aren't named, such as most elements' outer s, or in no orbital, as between the atoms. At the conduction-band bottom it is so large that the named shells are a poor description. Most metals' empty p shells aren't projected on, so their neighbours' counts and shares take in part of that weight."]}, "run_times": {"this_property": ["Our DFT code, r²SCAN+rVV10 single point with density of states (12 atoms, 4×4×4 k-mesh, 9×9×9 k-mesh for the density of states): 72 s on 16 vCPUs (Intel Xeon)."]}}